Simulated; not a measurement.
{"material": "amorphous SiO₂ on monolayer WSe₂", "family": "amorphous insulators on monolayer channels", "design": {"channel": "WSe2", "host": "Si", "guest": null, "share": 0.3, "nitrogen": 0}, "what": "one periodic stack of amorphous SiO₂ and monolayer WSe₂, with two interfaces", "formula": "W12H8O96Se24Si46", "method": "A stack is periodic, with one perfect trigonal prismatic sheet of 12 formula units between the two faces of a film of the insulator. The film was melted and quenched alone by the learned potential PET-MAD, with every mass set to 25 u, and four hydrogens on each face, which extra anions balance (two H₂O in an oxide). Restraints kept it within 21 Å, the anions apart, and each hydrogen on an anion near its face. That potential, with D3's dispersion, laid the sheet on the film and set the stack's height. Then r²SCAN+rVV10 relaxed its atoms for up to about eight steps at Γ, and r²SCAN at one other k-point lined up the sheet and the film's middle by the potentials at their atoms. The insulator's edges are medians over 6 cells of the glass alone, which PET-MAD quenched and r²SCAN relaxed. They are from PBE0 with 1/ε∞ of exact exchange, in one snapshot of PET-MAD's zero-point and 300 K vibrations. The sheet is cut from the 2H crystal, as r²SCAN+rVV10 relaxes that. Its edges are the free sheet's in HSE06, each moved as spin–orbit coupling moves r²SCAN's. The code is our DFT code, but for the crystal, the spin–orbit shifts and the glass's ε∞, which are VASP's.", "check_against_measurements": {"summary": "This method failed its check, against 20 barriers for holes by photoemission on MoS₂ and WS₂ of one or more layers. A change of insulator was 1.31 eV off (root mean square), where 0.5 was allowed and predicting no change gives 1.28. The values were 1.0 eV off, and the worst, one each of TiO₂ and ZnO, 2.5 eV. Three changes of channel on silica were 0.95 eV off, against 0.57. Six conduction edges by internal photoemission were from 0.4 eV too low to 1.4 eV too high. These figures are from before hydrogen was tethered to the anions in the melt. The channel's gap, which the barrier for electrons subtracts, is unchecked, as are the density, the permittivity and the bonds.", "properties": {}}, "caveats": ["The barriers rest on the dipoles of the film's faces, which the potential and the assumed amount of hydrogen set, and the standard errors leave that out. The potential feels no long-range field, and nothing keeps a film unpolarised. So a stack's barriers are for the film's middle, between faces whose own can differ by 2 eV. An insulator that is grown on a sheet may meet it quite differently, and its screening of the sheet's gap isn't included.", "A stack has a gap if r²SCAN gives it over 0.3 eV at its one k-point. The others are averaged in, and the mean is unsound if they are the majority.", "By our own rule, a cell is partly crystallised if its cations' strongest Bragg peak is over half a perfect crystal's. Glassy ones have 0.15 to 0.4 of it, and some lie between.", "The hybrid's gaps of these glasses can miss those of real films by about 2 eV either way. Silica's is 9.9 eV against a measured 8.9 (Afanas'ev and Stesmans, 2000).", "The quick quench leaves defects in some films, such as molecules of water, or silicon with under four anions."], "against_photoemission": "In this design's estimate for four sheets, against channels of more than one layer, the insulator's conduction edge over the channel's valence edge is 0.70 eV below one group's measured value.", "this_stack": {"electron_barrier_ev": 3.196, "hole_barrier_ev": 4.871, "r2scan_gap_at_one_k_point_ev": 2.293}, "mean_of_all_stacks": {"electron_barrier_ev": 2.394, "hole_barrier_ev": 5.673, "percent_with_a_gap": 93.75}, "partly_crystallised": false, "strongest_bragg_peak_of_the_cations": 0.187, "closest_pair_across_without_hydrogen": {"atoms": "Se–O", "angstrom": 3.0}, "hydrogens_on_no_anion": 0, "quench_ps": 13.8, "structure_from_learned_potential": {"lattice_angstrom": [[11.424, 0.0, 0.0], [-5.712, 9.894, 0.0], [0.0, 0.0, 28.16]], "sites_fractional": [["W", 0.161, 0.671, 0.0559], ["Se", 0.8266, 0.3357, 0.9973], ["Se", 0.8274, 0.336, 0.1155], ["W", 0.3273, 0.0025, 0.0567], ["Se", 0.993, 0.6705, 0.9981], ["Se", 0.9936, 0.6685, 0.1154], ["W", 0.1604, 0.1692, 0.0568], ["Se", 0.8251, 0.8334, 0.9989], ["Se", 0.8262, 0.8357, 0.1163], ["W", 0.3276, 0.5034, 0.0563], ["Se", 0.9934, 0.1684, 0.9978], ["Se", 0.9931, 0.1696, 0.1152], ["W", 0.4935, 0.8363, 0.0565], ["Se", 0.1606, 0.503, 0.9971], ["Se", 0.1603, 0.5047, 0.114], ["W", 0.4939, 0.3363, 0.057], ["Se", 0.1598, 0.002, 0.9979], ["Se", 0.1607, 0.0029, 0.1159], ["W", 0.6591, 0.6681, 0.0574], ["Se", 0.3271, 0.3355, 0.9977], ["Se", 0.3264, 0.3365, 0.1157], ["W", 0.8259, 0.0017, 0.0568], ["Se", 0.4946, 0.6698, 0.9975], ["Se", 0.4924, 0.6695, 0.1159], ["W", 0.6603, 0.1692, 0.0567], ["Se", 0.3279, 0.837, 0.9972], ["Se", 0.3268, 0.8359, 0.1155], ["W", 0.8262, 0.5021, 0.0566], ["Se", 0.4939, 0.1699, 0.9979], ["Se", 0.4938, 0.1692, 0.1158], ["W", 0.9932, 0.8359, 0.0573], ["Se", 0.6598, 0.5026, 0.9977], ["Se", 0.6605, 0.5019, 0.1162], ["W", 0.9932, 0.3361, 0.0561], ["Se", 0.6606, 0.0027, 0.9975], ["Se", 0.6598, 0.0025, 0.1158], ["O", 0.3421, 0.0975, 0.3602], ["O", 0.9783, 0.8451, 0.2842], ["O", 0.4181, 0.2045, 0.6759], ["Si", 0.3415, 0.4069, 0.3229], ["O", 0.3666, 0.3083, 0.6001], ["O", 0.6306, 0.9426, 0.5202], ["Si", 0.3226, 0.144, 0.4835], ["O", 0.7296, 0.785, 0.8504], ["Si", 0.4904, 0.8255, 0.5421], ["Si", 0.1287, 0.867, 0.2736], ["O", 0.9579, 0.9625, 0.6861], ["Si", 0.3851, 0.5573, 0.6804], ["Si", 0.2734, 0.9675, 0.3962], ["O", 0.8608, 0.7374, 0.3674], ["O", 0.2384, 0.7401, 0.6195], ["O", 0.1182, 0.3711, 0.2092], ["O", 0.5178, 0.6162, 0.8064], ["Si", 0.9049, 0.4996, 0.5724], ["O", 0.5811, 0.0104, 0.7765], ["O", 0.1705, 0.8955, 0.5735], ["Si", 0.7488, 0.5587, 0.7367], ["O", 0.393, 0.9991, 0.6232], ["O", 0.2082, 0.1046, 0.5251], ["O", 0.9196, 0.3343, 0.6876], ["Si", 0.8859, 0.8479, 0.8657], ["Si", 0.2807, 0.9451, 0.8558], ["O", 0.8919, 0.5735, 0.7236], ["O", 0.0981, 0.1795, 0.8359], ["O", 0.5603, 0.8753, 0.3519], ["O", 0.2892, 0.3753, 0.3755], ["Si", 0.1165, 0.052, 0.699], ["O", 0.3483, 0.8809, 0.3882], ["O", 0.2656, 0.5351, 0.6441], ["O", 0.9847, 0.5916, 0.8228], ["O", 0.7805, 0.3335, 0.8535], ["Si", 0.6465, 0.2973, 0.5145], ["O", 0.4857, 0.5506, 0.3202], ["O", 0.9569, 0.9511, 0.4242], ["Si", 0.9388, 0.4447, 0.8507], ["Si", 0.9745, 0.8245, 0.4087], ["O", 0.6812, 0.186, 0.4896], ["O", 0.2235, 0.046, 0.8433], ["Si", 0.4162, 0.6063, 0.4616], ["Si", 0.2936, 0.8748, 0.5884], ["Si", 0.9589, 0.482, 0.7144], ["Si", 0.5193, 0.3274, 0.79], ["O", 0.0537, 0.517, 0.2653], ["O", 0.3342, 0.9141, 0.8068], ["O", 0.8405, 0.0406, 0.3691], ["O", 0.0673, 0.285, 0.7601], ["O", 0.0398, 0.5023, 0.5955], ["O", 0.6824, 0.8525, 0.7637], ["O", 0.7256, 0.8171, 0.3136], ["Si", 0.3543, 0.0415, 0.6726], ["O", 0.9122, 0.7291, 0.8852], ["O", 0.4127, 0.433, 0.6786], ["O", 0.3445, 0.5541, 0.7364], ["O", 0.1676, 0.8031, 0.8786], ["Si", 0.7516, 0.5944, 0.6328], ["O", 0.3547, 0.2846, 0.2996], ["Si", 0.6108, 0.525, 0.4871], ["O", 0.7193, 0.0435, 0.2891], ["O", 0.6147, 0.9443, 0.6873], ["O", 0.5168, 0.8179, 0.5982], ["O", 0.4171, 0.7071, 0.42], ["O", 0.9864, 0.5372, 0.9023], ["Si", 0.4479, 0.0229, 0.7713], ["Si", 0.9265, 0.0749, 0.4207], ["O", 0.2335, 0.0257, 0.2748], ["Si", 0.3429, 0.2849, 0.6565], ["Si", 0.1555, 0.585, 0.6353], ["O", 0.0671, 0.219, 0.421], ["Si", 0.0168, 0.6749, 0.8733], ["O", 0.9304, 0.9649, 0.9059], ["O", 0.5266, 0.6939, 0.6711], ["O", 0.4377, 0.6855, 0.512], ["O", 0.1913, 0.9737, 0.6785], ["Si", 0.0969, 0.9741, 0.5538], ["Si", 0.1096, 0.319, 0.816], ["O", 0.2716, 0.464, 0.4578], ["O", 0.9533, 0.6364, 0.5399], ["Si", 0.4725, 0.8578, 0.4008], ["Si", 0.1589, 0.6807, 0.2573], ["Si", 0.1121, 0.0572, 0.8114], ["Si", 0.6021, 0.6599, 0.2873], ["Si", 0.6041, 0.84, 0.6455], ["Si", 0.7144, 0.9549, 0.3347], ["O", 0.2355, 0.4305, 0.2919], ["O", 0.5556, 0.365, 0.8468], ["O", 0.3988, 0.0175, 0.8955], ["O", 0.7275, 0.6294, 0.2829], ["Si", 0.3829, 0.496, 0.7823], ["Si", 0.1728, 0.4804, 0.2516], ["Si", 0.9039, 0.7161, 0.5059], ["O", 0.1228, 0.7796, 0.2247], ["O", 0.407, 0.3673, 0.7746], ["O", 0.8114, 0.3759, 0.539], ["O", 0.7566, 0.6693, 0.774], ["O", 0.404, 0.9905, 0.7171], ["O", 0.2789, 0.6468, 0.24], ["O", 0.4717, 0.17, 0.7864], ["Si", 0.9275, 0.2678, 0.7384], ["O", 0.144, 0.0751, 0.7558], ["Si", 0.6813, 0.0519, 0.4776], ["O", 0.4718, 0.1916, 0.4986], ["O", 0.9755, 0.8737, 0.5196], ["Si", 0.2296, 0.325, 0.4287], ["O", 0.743, 0.6608, 0.5069], ["O", 0.9281, 0.3971, 0.7662], ["O", 0.6527, 0.4094, 0.7582], ["O", 0.6646, 0.4209, 0.4764], ["O", 0.1753, 0.7727, 0.3044], ["O", 0.0182, 0.3598, 0.8478], ["O", 0.6963, 0.579, 0.6866], ["Si", 0.9003, 0.905, 0.6327], ["O", 0.5905, 0.3174, 0.5677], ["O", 0.5396, 0.5774, 0.4481], ["O", 0.9721, 0.9163, 0.8179], ["O", 0.578, 0.9768, 0.4336], ["O", 0.0203, 0.0058, 0.5967], ["O", 0.2717, 0.0088, 0.45], ["O", 0.8289, 0.0766, 0.4607], ["Si", 0.8412, 0.7585, 0.3133], ["Si", 0.5129, 0.3999, 0.575], ["O", 0.1858, 0.199, 0.6731], ["O", 0.0984, 0.5845, 0.6886], ["O", 0.8651, 0.7515, 0.6238], ["Si", 0.6719, 0.734, 0.7971], ["O", 0.3045, 0.2512, 0.4503], ["O", 0.8286, 0.5119, 0.6205], ["O", 0.9515, 0.7208, 0.4504], ["O", 0.5515, 0.6981, 0.2402], ["O", 0.5023, 0.1762, 0.2831], ["O", 0.7579, 0.9005, 0.6277], ["O", 0.6139, 0.54, 0.6029], ["O", 0.1156, 0.8781, 0.3805], ["O", 0.3731, 0.8669, 0.5417], ["Si", 0.6718, 0.9768, 0.7411], ["O", 0.4873, 0.4548, 0.5253], ["Si", 0.3596, 0.1454, 0.3057], ["O", 0.2616, 0.4443, 0.8203], ["O", 0.8191, 0.1117, 0.7428], ["H", 0.5372, 0.1169, 0.29], ["H", 0.1672, 0.3256, 0.2012], ["H", 0.8043, 0.1221, 0.2814], ["H", 0.4624, 0.6903, 0.239], ["H", 0.9697, 0.0554, 0.8933], ["H", 0.5536, 0.4439, 0.8577], ["H", 0.7144, 0.3632, 0.8549], ["H", 0.4658, 0.11, 0.889]]}, "structure_after_r2scan": {"lattice_angstrom": [[11.424, 0.0, 0.0], [-5.712, 9.894, 0.0], [0.0, 0.0, 28.16]], "sites_fractional": [["W", 0.1316, 0.6738, 0.0583], ["Se", 0.7978, 0.3392, 0.9993], ["Se", 0.7987, 0.3394, 0.1182], ["W", 0.2983, 0.006, 0.059], ["Se", 0.9641, 0.6736, 0.9998], ["Se", 0.9644, 0.6721, 0.118], ["W", 0.1309, 0.1716, 0.0589], ["Se", 0.7953, 0.8364, 0.0006], ["Se", 0.7976, 0.8391, 0.1188], ["W", 0.2974, 0.5062, 0.059], ["Se", 0.9643, 0.1719, 0.9995], ["Se", 0.964, 0.1724, 0.1178], ["W", 0.4646, 0.8393, 0.0589], ["Se", 0.132, 0.5064, 0.9992], ["Se", 0.1303, 0.5084, 0.1173], ["W", 0.4652, 0.3392, 0.0593], ["Se", 0.1314, 0.0052, 0.9996], ["Se", 0.1315, 0.0057, 0.1184], ["W", 0.6302, 0.6714, 0.0598], ["Se", 0.2981, 0.3392, 0.9999], ["Se", 0.2976, 0.3388, 0.118], ["W", 0.7972, 0.005, 0.059], ["Se", 0.4647, 0.6722, 0.9999], ["Se", 0.4633, 0.6725, 0.1186], ["W", 0.6318, 0.1727, 0.059], ["Se", 0.2987, 0.8399, 0.9993], ["Se", 0.2982, 0.8393, 0.118], ["W", 0.7978, 0.5055, 0.0588], ["Se", 0.4652, 0.1734, 0.9999], ["Se", 0.465, 0.1721, 0.1184], ["W", 0.9642, 0.8394, 0.0592], ["Se", 0.6308, 0.5059, 0.9999], ["Se", 0.6318, 0.5052, 0.1188], ["W", 0.9647, 0.3397, 0.0585], ["Se", 0.6313, 0.0058, 0.9995], ["Se", 0.6311, 0.0057, 0.1183], ["O", 0.3426, 0.0944, 0.3584], ["O", 0.989, 0.8478, 0.284], ["O", 0.4249, 0.203, 0.6761], ["Si", 0.351, 0.4109, 0.3225], ["O", 0.3722, 0.3038, 0.6], ["O", 0.6384, 0.9402, 0.5194], ["Si", 0.3295, 0.1425, 0.4823], ["O", 0.7352, 0.7858, 0.8494], ["Si", 0.4979, 0.8247, 0.5419], ["Si", 0.1386, 0.8704, 0.2712], ["O", 0.9652, 0.9596, 0.6857], ["Si", 0.3916, 0.5558, 0.6796], ["Si", 0.2802, 0.9659, 0.3946], ["O", 0.8675, 0.7378, 0.3663], ["O", 0.2454, 0.7392, 0.6186], ["O", 0.1342, 0.3745, 0.2089], ["O", 0.5248, 0.6163, 0.8045], ["Si", 0.9115, 0.4986, 0.5722], ["O", 0.5883, 0.0095, 0.7761], ["O", 0.1786, 0.8956, 0.5729], ["Si", 0.7562, 0.5581, 0.7363], ["O", 0.4004, 0.9983, 0.6232], ["O", 0.2141, 0.1025, 0.5236], ["O", 0.9289, 0.3346, 0.6858], ["Si", 0.8904, 0.8461, 0.866], ["Si", 0.2861, 0.9438, 0.8563], ["O", 0.8988, 0.5726, 0.7222], ["O", 0.1062, 0.1809, 0.8351], ["O", 0.5711, 0.8732, 0.3523], ["O", 0.2979, 0.3782, 0.3752], ["Si", 0.1233, 0.0497, 0.6994], ["O", 0.3584, 0.8825, 0.3864], ["O", 0.2725, 0.534, 0.643], ["O", 0.9875, 0.5869, 0.823], ["O", 0.7861, 0.3285, 0.8537], ["Si", 0.6525, 0.2952, 0.5143], ["O", 0.4979, 0.5519, 0.3202], ["O", 0.9664, 0.9504, 0.424], ["Si", 0.9436, 0.4426, 0.8523], ["Si", 0.9805, 0.8217, 0.408], ["O", 0.6884, 0.184, 0.4901], ["O", 0.2318, 0.047, 0.8434], ["Si", 0.4227, 0.6058, 0.4615], ["Si", 0.3016, 0.8749, 0.5881], ["Si", 0.9656, 0.4808, 0.7134], ["Si", 0.5259, 0.3267, 0.7897], ["O", 0.0661, 0.5215, 0.2634], ["O", 0.3414, 0.9142, 0.8073], ["O", 0.8508, 0.0386, 0.3681], ["O", 0.0736, 0.2848, 0.7593], ["O", 0.0465, 0.5019, 0.595], ["O", 0.6911, 0.8524, 0.7622], ["O", 0.7356, 0.8184, 0.3118], ["Si", 0.3613, 0.0398, 0.6728], ["O", 0.9134, 0.7245, 0.8841], ["O", 0.42, 0.432, 0.6776], ["O", 0.3492, 0.5513, 0.7352], ["O", 0.1698, 0.8011, 0.8773], ["Si", 0.7578, 0.5931, 0.6325], ["O", 0.3601, 0.2863, 0.2992], ["Si", 0.6163, 0.5231, 0.4873], ["O", 0.7245, 0.0426, 0.289], ["O", 0.6196, 0.9428, 0.6868], ["O", 0.5245, 0.8181, 0.5978], ["O", 0.4241, 0.7077, 0.4205], ["O", 0.9899, 0.5361, 0.9031], ["Si", 0.4544, 0.0216, 0.7715], ["Si", 0.935, 0.0735, 0.4198], ["O", 0.2422, 0.0295, 0.272], ["Si", 0.3491, 0.2826, 0.6567], ["Si", 0.1626, 0.5843, 0.6348], ["O", 0.0755, 0.2177, 0.4205], ["Si", 0.0197, 0.6724, 0.8732], ["O", 0.9339, 0.9569, 0.908], ["O", 0.5334, 0.6922, 0.6703], ["O", 0.4446, 0.6839, 0.5122], ["O", 0.1981, 0.9719, 0.6782], ["Si", 0.1038, 0.973, 0.5531], ["Si", 0.1159, 0.3191, 0.8153], ["O", 0.2786, 0.463, 0.4578], ["O", 0.9597, 0.6352, 0.5395], ["Si", 0.4809, 0.8579, 0.4001], ["Si", 0.1698, 0.6847, 0.2549], ["Si", 0.1189, 0.0569, 0.812], ["Si", 0.6117, 0.6588, 0.2858], ["Si", 0.6111, 0.8391, 0.6453], ["Si", 0.7237, 0.9542, 0.3338], ["O", 0.2489, 0.4411, 0.2921], ["O", 0.5619, 0.3619, 0.8464], ["O", 0.4017, 0.0115, 0.8967], ["O", 0.7379, 0.6299, 0.2818], ["Si", 0.3891, 0.4951, 0.7815], ["Si", 0.186, 0.4859, 0.2501], ["Si", 0.9093, 0.7141, 0.5056], ["O", 0.1286, 0.7805, 0.2228], ["O", 0.4131, 0.3662, 0.774], ["O", 0.8172, 0.3755, 0.5387], ["O", 0.7647, 0.6695, 0.7734], ["O", 0.4096, 0.9873, 0.7171], ["O", 0.2911, 0.6527, 0.2382], ["O", 0.479, 0.1696, 0.7852], ["Si", 0.9345, 0.2675, 0.7369], ["O", 0.1502, 0.0723, 0.756], ["Si", 0.6888, 0.0503, 0.4771], ["O", 0.4782, 0.1897, 0.498], ["O", 0.9823, 0.8718, 0.519], ["Si", 0.2379, 0.325, 0.428], ["O", 0.7482, 0.6584, 0.5075], ["O", 0.9325, 0.3952, 0.7646], ["O", 0.6594, 0.4093, 0.7577], ["O", 0.6701, 0.419, 0.4761], ["O", 0.1894, 0.7792, 0.3019], ["O", 0.0239, 0.3592, 0.8472], ["O", 0.7028, 0.5783, 0.6862], ["Si", 0.9074, 0.9039, 0.6323], ["O", 0.5953, 0.3134, 0.5674], ["O", 0.5462, 0.5766, 0.4484], ["O", 0.9788, 0.9166, 0.8187], ["O", 0.5845, 0.9775, 0.4334], ["O", 0.0268, 0.0041, 0.596], ["O", 0.2805, 0.0084, 0.4486], ["O", 0.836, 0.0751, 0.4596], ["Si", 0.8507, 0.7591, 0.3119], ["Si", 0.5182, 0.3963, 0.575], ["O", 0.1923, 0.1969, 0.6733], ["O", 0.1061, 0.5846, 0.6881], ["O", 0.8711, 0.7499, 0.6229], ["Si", 0.6793, 0.734, 0.7962], ["O", 0.3135, 0.2512, 0.4492], ["O", 0.8346, 0.5104, 0.6201], ["O", 0.9533, 0.7165, 0.4498], ["O", 0.5613, 0.6949, 0.2385], ["O", 0.5105, 0.182, 0.2831], ["O", 0.7651, 0.8997, 0.6277], ["O", 0.6199, 0.5369, 0.6024], ["O", 0.1217, 0.8715, 0.3806], ["O", 0.3814, 0.8673, 0.5414], ["Si", 0.6785, 0.9763, 0.7406], ["O", 0.4926, 0.4512, 0.5252], ["Si", 0.3655, 0.1473, 0.3042], ["O", 0.2678, 0.4453, 0.8194], ["O", 0.8255, 0.1115, 0.7411], ["H", 0.5442, 0.1204, 0.2861], ["H", 0.1895, 0.3393, 0.1968], ["H", 0.8076, 0.1146, 0.2765], ["H", 0.4752, 0.6926, 0.2356], ["H", 0.9542, 0.0467, 0.8994], ["H", 0.5574, 0.4375, 0.8594], ["H", 0.7184, 0.3557, 0.8565], ["H", 0.4658, 0.1064, 0.8938]]}, "definitions": "The barrier for holes is the channel's valence edge less the insulator's, and that for electrons is the insulator's conduction edge less the channel's. By our own rule, the glass's valence edge passes over one filled level for every 20 anions, which in oxides usually puts it 0.2 to 0.7 eV under the highest, and with nitrogen can put it further. Its conduction edge passes over up to as many empty levels that are spread over fewer than ten atoms.", "run_times": ["r²SCAN and HSE06 on the channel in our DFT code, 2 runs (3 to 12 atoms): 24 to 45 s each on 16 vCPUs (AMD EPYC, Intel Xeon).", "melt, quench and vibrations of the glass with PET-MAD, 6 runs (117 atoms): 2,438 to 2,602 s each on 4 vCPUs (AMD EPYC).", "r²SCAN relaxation of the glass in our DFT code, 6 runs (117 atoms): 114 to 294 s each on 16 vCPUs (AMD EPYC, Intel Xeon).", "levels of the glass in our DFT code, once with HSE06 and twice with dielectric-dependent PBE0, 6 runs (117 atoms): 205 to 374 s each on 16 vCPUs (AMD EPYC, Intel Xeon).", "melt and quench of the film with PET-MAD, 16 runs (150 atoms): 1,723 to 2,804 s each on 4 vCPUs (AMD EPYC).", "relaxation of the sheet on the film with PET-MAD and D3, 16 runs (186 atoms): 330 to 785 s each on 4 vCPUs (AMD EPYC).", "r²SCAN+rVV10 relaxation of the stack in our DFT code, 16 runs (186 atoms): 70 to 357 s each on 16 vCPUs (AMD EPYC, Intel Xeon)."]}